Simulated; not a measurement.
{"formula": "BaAg2ZnAl", "space_group": "Imm2", "property": "electric field gradients and quadrupole couplings", "method": {"name": "r²SCAN", "program": "dft", "known_error": "In our tests on 74 crystals, 83 quadrupole couplings of various elements lay typically 10% from the measured ones, and within 25% four times in five, though small ones can be far off."}, "notes": ["The gradients are for atoms at rest. Vzz is the tensor's principal value of largest size. A coupling is the size of eQVzz/h, for the isotope's tabulated quadrupole moment Q (Stone, IAEA, INDC(NDS)-0833, 2021). A site's number counts its element's sites in the structure's order."], "caution": "Some of these results are doubtful; see the notes after them.", "structure": {"cell": {"a": 4.511, "b": 4.596, "c": 11.337}, "sites": [["Ba", "2a", 0, 0, 0], ["Ag", "2a", 0, 0, 0.3819], ["Ag", "2b", 0, 0.5, 0.2433], ["Zn", "2a", 0, 0, 0.6255], ["Al", "2b", 0, 0.5, 0.7484]], "relaxed_in": "r²SCAN", "starting_structure": "a calculated one from the Alexandria database"}, "values": {"sites": {"Ba": {"Vzz_1e21_V_per_m2": -1.63, "asymmetry": 0.99, "isotope": "137Ba", "quadrupole_coupling_size_MHz": 9.28, "highest_NQR_line_MHz": 5.34}, "Ag1": {"Vzz_1e21_V_per_m2": 5.71, "asymmetry": 0.63}, "Ag2": {"Vzz_1e21_V_per_m2": 7.4, "asymmetry": 0.23}, "Zn": {"Vzz_1e21_V_per_m2": 2.94, "asymmetry": 0.48, "isotope": "67Zn", "quadrupole_coupling_size_MHz": 8.69, "highest_NQR_line_MHz": 2.5}, "Al": {"Vzz_1e21_V_per_m2": -1.4, "asymmetry": 0.81, "Vzz_axis": "along c", "isotope": "27Al", "quadrupole_coupling_size_MHz": 4.98, "highest_NQR_line_MHz": 1.36}}}, "ground_state": {"method": "r²SCAN", "program": "dft", "energy_above_hull_meV_per_atom": 91, "magnetic_order": "none"}, "notes_on_the_results": {"notes": ["By Löwdin's projections, Al's p orbital along the axis of Vzz holds 0.93 electrons, and the two across it 0.88 each on average. These counts move charge from anions to cations, so they compare only between sites with like neighbours, and to about 0.03 electron. In our tests an imbalance of under 0.2 electron followed the gradient poorly.", "At Ba, Ag1, Ag2 and Zn, a coarser mesh of k-points may change the gradient by up to a quarter, or by 0.04 × 10²¹ V/m² where it is small.", "Where the asymmetry is near 1, Vzz's sign and axis say little."]}, "run_times": {"this_property": ["r²SCAN single point with electric field gradients (5 atoms, 3,600 k-points): 34 s on 16 vCPUs (Intel Xeon).", "r²SCAN single point with electric field gradients (5 atoms, 1,600 k-points): 84 s on 4 vCPUs (Intel Xeon).", "r²SCAN single point (5 atoms, 864 k-points): 85 s on 4 vCPUs (Intel Xeon).", "Together these used 20 vCPU-minutes."]}}